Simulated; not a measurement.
{"formula": "Na3OCl", "space_group": "Pm-3m", "property": "large polarons", "method": {"name": "r²SCAN, by Fröhlich's model and Feynman's solution of it, from the band masses, the Born charges and the vibrations at Γ", "program": "dft", "known_error": "In our tests on six simple semiconductors and halides, the electrons' coupling lay within 20% of the value that follows from measurements in five (listed by Devreese, arXiv:cond-mat/0004497) and was half of it in CuCl (whose measured phonon we took from memory), and holes, edges of d or f bands and compounds of Pb, Bi or Po weren't tested."}, "notes": ["Masses are in electron masses, at the polar phonons' energy from each band edge, and α is the Fröhlich coupling. The model leaves out short-range forces, which can trap a carrier whatever its α.", "The remaining notes are on the crystal's structure and ground state.", "The gap in r²SCAN is typically 20 to 30% too narrow, by our tests."], "values": {"electron_frohlich_coupling": 4.19, "electron_polaron_binding_meV": 133, "electron_polaron_mass_m_e": 1.0, "hole_frohlich_coupling": 13.0, "hole_polaron_binding_meV": null, "hole_polaron_mass_m_e": null, "mean_longitudinal_polar_phonon_meV": 30}, "structure": {"cell": {"a": 4.466}, "sites": [["Na", "3c", 0, 0.5, 0.5], ["O", "1b", 0.5, 0.5, 0.5], ["Cl", "1a", 0, 0, 0]], "relaxed_in": "r²SCAN", "starting_structure": "a measured one from the Crystallography Open Database"}, "ground_state": {"method": "r²SCAN", "program": "dft", "energy_above_hull_meV_per_atom": 7, "magnetic_order": "none"}, "notes_on_the_results": {"notes": ["ε∞ is 2.65 and ε₀ is 14.5, and 1/ε∞ − 1/ε₀, as a mean over directions, is 0.308. The longitudinal polar modes that screen most lie between 18 and 59 meV. One mean stands for them only roughly.", "Electrons, at Γ: the conductivity mass is 0.38, and α uses ⟨√m⟩² = 0.38. Summed over the polar modes, α is 4.19, and with a mean phonon of 30 meV the length √(ħ/2mω) is 18.2 Å. The polaron is bound by 133 meV, and its mass is 1.0.", "Holes, at Γ: the conductivity mass is 4.6, and α uses ⟨√m⟩² = 3.7, over 3 bands. Summed over the polar modes, α is 12.96, and with a mean phonon of 30 meV the length √(ħ/2mω) is 5.9 Å. The polaron is bound by 619 meV, and its mass is 2000. The bands' mixing, which is left out, would make the polaron heavier. By direction and band, the masses run from about 0.81 to 7.8 or more, so one mass stands for them only roughly. The polaron's binding and mass count as no value, since so strongly coupled a carrier may well trap itself and hop, which a large polaron's model doesn't describe. Another valley at M, 0.09 eV further from the gap, is left out."]}, "run_times": {"this_property": ["r²SCAN DFPT Γ-point phonons, permittivity and Born charges with their ground state (5 atoms, 256 k-points, further k-points of its own for the field's response): 31 s on 4 vCPUs (AMD EPYC).", "r²SCAN single point with band energies, 4 runs (5 atoms, 5×5×5 k-mesh): from 4 s (bands at 17 k-points) to 6 s (bands at 49 k-points) on 4 vCPUs, summing to 19 s.", "Together these used 3.3 vCPU-minutes."]}}